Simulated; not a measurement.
{"formula": "Co5Mn3O16", "space_group": "Cm", "property": "band gap and magnetic moments under pressure", "method": {"name": "r²SCAN+U (U = 2.3 eV on Co and 1.7 eV on Mn), from cells of slightly less and more volume with the shape and atoms relaxed, at 0 K", "program": "dft", "known_error": "In our tests of r²SCAN on nine mostly stiff crystals without moments, the gap's dE/d ln V was on average 1.0 eV from the measured one and its dE/dP 7 meV per GPa, though a soft crystal's error per GPa can be many times that, and those tests say nothing of a magnet's slopes."}, "notes": ["The remaining notes are on the crystal's structure and ground state.", "In our tests on oxides, the gap in r²SCAN with a U missed measured ones by 0.5 eV on average, and was about as often too wide as too narrow.", "r²SCAN+U can choose the wrong magnetic order, or give one to a crystal that really has none."], "caution": "Some of these results are doubtful; see the notes after them.", "values": {"gap_slope_with_pressure_meV_per_GPa": null, "gap_slope_with_log_volume_eV": null, "least_direct_gap_slope_with_log_volume_eV": 1.82, "log_moment_slope_with_log_volume": 0.93, "hydrostatic_bulk_modulus_GPa": 154}, "structure": {"cell": {"a": 9.669, "b": 5.621, "c": 8.495, "beta": 90.85}, "sites": [["Co", "2a", 0, 0, 0], ["Co", "2a", 0.1664, 0, 0.2811], ["Co", "2a", 0.5014, 0, 0.7787], ["Co", "4b", 0.4177, 0.2485, 0.5015], ["Mn", "2a", 0.6663, 0, 0.5061], ["Mn", "4b", 0.2494, 0.2482, 0.006], ["O", "2a", 0.1675, 0, 0.8912], ["O", "2a", 0.3127, 0, 0.1402], ["O", "2a", 0.3566, 0, 0.6309], ["O", "2a", 0.5003, 0, 0.3909], ["O", "2a", 0.662, 0, 0.8952], ["O", "2a", 0.8341, 0, 0.1147], ["O", "2a", 0.8358, 0, 0.6141], ["O", "2a", 1.0018, 0, 0.3996], ["O", "4b", 0.0723, 0.2791, 0.6366], ["O", "4b", 0.0913, 0.2158, 0.136], ["O", "4b", 0.2514, 0.2484, 0.3961], ["O", "4b", 0.4175, 0.2515, 0.8956]], "relaxed_in": "r²SCAN+U (U = 2.3 eV on Co and 1.7 eV on Mn)", "starting_structure": "a calculated one from the Materials Project"}, "ground_state": {"method": "r²SCAN+U", "program": "dft", "energy_above_hull_meV_per_atom": 150, "band_gap_eV": 1.07, "magnetic_order": "antiferromagnetic"}, "notes_on_the_results": {"notes": ["With 2% less and more volume (steps of 0.02 in ln V), and the shape and atoms relaxed, in the same magnetic order, the pressure changes by +3.24 and −2.92 GPa, which is a bulk modulus of 154 GPa. Each 1% of volume changes a by 0.27%, b by 0.26% and c by 0.47%, and the angles too.", "The r²SCAN+U gap changes by −13 meV when squeezed and by −3 meV when stretched. Those make no single slope. The squeezed side alone gives a dE/d ln V of 0.63 eV and the stretched side −0.13, and neither counts as a result.", "The least direct gap changes by −35 meV when squeezed and by +38 meV when stretched, so its dE/d ln V is 1.82 eV and its dE/dP is −11.8 meV per GPa.", "The integral of the spin density's size, which is 0.66 μB per atom, changes by −1.72% when squeezed and by +1.98% when stretched, so d ln m/d ln V is 0.93.", "The remaining notes are on the crystal's structure and ground state.", "In rougher runs, whose k-points may differ, another magnetic order lies only 1.9 meV per Co or Mn atom above the one that is given, and has a gap in r²SCAN+U that is about 0.3 eV narrower."]}, "run_times": {"this_property": ["r²SCAN+U relaxation in a fixed cell, 7 runs (48 atoms, 90 k-points, spin-polarised): from 80 s (2 steps) to 4.7 min (4 steps) on 16 vCPUs, summing to 21 min.", "r²SCAN+U single point with band energies, 3 runs (48 atoms, 90 k-points, spin-polarised): from 83 s (bands at 35 k-points) to 83 s (bands at 39 k-points) on 16 vCPUs (AMD EPYC), summing to 4.2 min.", "Together these used 6.6 vCPU-hours."]}}